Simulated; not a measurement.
{"title": "Selective deposition: HfCp(NMe₂)₃ [(cyclopentadienyl)tris(dimethylamido)hafnium] on a layer of the inhibitor C₆H₆ [benzene] on bare Ru(0001)", "layer": {"each_molecule_binds_by": "C₆H₆ → C₆H₆*", "molecules_in_the_full_cell": 4, "molecules_per_nm2": 2.5, "note": "The layer is taken as given here, whether or not it would form and last at a process's temperature."}, "notation": "A star marks what is bound to the surface, and an inhibitor's group is written as its formula in square brackets.", "series": [{"series": "Selective deposition: HfCp(NMe₂)₃ [(cyclopentadienyl)tris(dimethylamido)hafnium] on a layer of C₆H₆ [benzene] on each surface", "what_changes": "the surface"}, {"series": "Selective deposition: each precursor on a layer of C₆H₆ [benzene] on bare Ru(0001)", "what_changes": "the precursor"}, {"series": "Selective deposition: HfCp(NMe₂)₃ [(cyclopentadienyl)tris(dimethylamido)hafnium] on a layer of each inhibitor on bare Ru(0001)", "what_changes": "the inhibitor"}], "method": {"slab": "The slab was cut from the bulk crystal, with 4 atomic layers. The lowest 2 are held at the bulk's places. Its pattern was then repeated in a wider cell. Learned potentials proposed the layer's packing. For this record DFT relaxed all but the 50 held atoms of the slab's 148 (Ru₁₀₀C₂₄H₂₄), in a periodic cell of 13.49 by 13.49 Å at 120° (1.57 nm²) that is 30 Å high. Those atoms and that height are the full layer's.", "dft": "Plane-wave PAW DFT, with a cutoff of 510 eV (around which the plane waves fade out), a 2×2 mesh of k-points shifted from Γ by 0.5 and 0.5 of a step, Gaussian smearing of 0.2 eV and a dipole correction. Each gas is one molecule in a box, at the same cutoff. Structures were converged on r²SCAN+rVV10's own forces, to 0.05 eV/Å, or at worst 0.1, unless a doubt says otherwise, by our optimiser, in which a learned potential only chooses the next point. Each energy is then a single point with a search for lower electronic states, magnetic ones included. The values in optB88-vdW and rev-vdW-DF2 are such single points on r²SCAN+rVV10's structures, and not those methods' own minima or saddles.", "search": "The structures were proposed by the potential PET-MAD (PET-MAD-S 1.6, learned from r²SCAN without spin), with D3(BJ) added. For binding, the whole precursor was dropped on the layer from up to 30 starts, and the lowest were briefly annealed with the layer. A reaction's own start counts as bound too, unless the potential's way in to it has a hump that would hinder it. A lower start behind such a hump is noted, or listed as a reaction if it binds by over 1.8 eV. Each search's energies count from the lowest, in DFT, of a few forms of the layer alone, among them any lower one that it had itself made. These reactions were searched, unless a note says otherwise: the sort that is fastest on the clean face and up to two others, at the roomiest places that the layer leaves, and the likeliest of a few sorts of attack on the inhibitor. For each, the precursor was lowered into the layer from up to 30 starts, held with its bonds half made, and annealed. The lowest structures were climbed to saddles, or scanned along those bonds. Where the top was low, the precursor was also drawn back out by stages, to look for a higher point on its way in. DFT then converged the best path's top and its products, but didn't follow the path between them. A saddle has a negative curvature in DFT along the reacting bonds, and may have soft unstable motions besides. Where none was reached, the top is a structure that springs held, without the springs' energy, which can lie above or below the true saddle. Where the way in has a top too, the values are for the one whose free energy at 500 K is estimated to be higher, and each rate takes whichever is higher by its own method and temperature. A second learned potential also annealed some of the best structures, and its structure is used where DFT found that clearly lower. A lower pose or path, or another reaction altogether, may exist.", "states": "All of these are r²SCAN+rVV10's, unless a key names another method. An atom's number is its place in the cell, and a bonded neighbour is any atom within about 1.3 times the sum of the covalent radii, which at a saddle can be a mere contact. Energies count from the surface before the step, with any arriving gas far away. The dipole is the whole cell's, and is positive where its positive end is on top. The room above a site is the mean distance to the inhibitors' nearest heavy atom from points 1.5, 3 and 4.5 Å above it, each counted up to 6 Å. Positions are those of the precursor and the atoms that hold it, with the vacuum along +z.", "rates": "Rates are by transition-state theory, from each named method's energies on r²SCAN+rVV10's structures, with a value for each temperature. The spread is the range of the methods' logarithms. rev-vdW-DF2 and optB88-vdW are close kin, so their agreement shows little. Gases are ideal, with their translation, rigid rotation, symmetry number and spin. Estimated vibrations come from a rule of ours, which turns a gas's rigid motions into soft vibrations and is fitted to calculated ones, so their prefactors are only typical ones. On 919 calculated states, most of them outside that fit, it misses the free energy's thermal part by 12% on average (about 13-fold in a rate at 280 °C), and by far more with bulky ligands, so it's shifted to match a like calculated state where there is one. For a bulky precursor that is bonded or reacting on an insulator's layer, that shift instead comes from fits of ours to how tightly its structure is held, made on about 4,000 calculated states. With each face left out in turn, they miss those states' thermal part by 5% on average (about threefold in a rate at 250 °C). They're less sure in the most crowded states, and at a top that is no saddle. On a conductor's layer the same fits are used, and are less sure, since they were made on insulators. They're corrected there by half of their mean miss on the clean face, for that precursor or else for others. Every site is taken to cover 0.2 nm², to match the calculated one, to ignore its neighbours and to trap each molecule that strikes it while it's empty. Desorption follows from that by detailed balance. “At once” marks a constant over kT/h, about 10¹³ s⁻¹, where this theory fails and no spread is given. A reaction's rate is how fast an unreacted site is converted for good, if that were its only reaction. A product can fall back until its by-product leaves, or until a further step uses it up, which is assumed to take a second. Only the time that a site spends unreacted is counted, so a rate can exceed that step's. An H atom that splits off an arriving molecule on a metal is assumed not to return. The rate includes the wait for a molecule, so it can't exceed the collisions, and methods that all reach that limit may still differ on the barrier. Tunnelling, other conformers and a weakly bound molecule's free gliding are left out, so the spread isn't the whole error. These are single steps on an ideal face, and not rates of growth."}, "known_errors": ["This method's transition states missed our check against measurements: r²SCAN+rVV10 put 18 of 19, mostly of small molecules on silicon and metals, lower against the gas than experiments do, and was off by 0.38 eV on average (76% of their mean size, or 3.7 decades in a rate at 250 °C), and rev-vdW-DF2 by 0.30 eV (59%). A second check judged r²SCAN+rVV10's mean errors by pass marks that we fixed beforehand. Its measurements are mostly of small molecules, and its desorptions mostly of weakly bound ones, near 200 K. The 55 free-energy barriers to desorption from metals were 22% off, mostly too high, which passes, but is no better than guessing one value for all (rev-vdW-DF2 was 30% off, mostly too low, and misses). Without Au and Ag r²SCAN+rVV10's error is 32%, which would miss. The 31 on bare oxides and graphite were 18% off, which passes (rev-vdW-DF2 was 29% off, and misses). The 20 prefactors of desorption were 1.5 decades off, mostly too high, which only just passes, but is no better than guessing one value for all. The 16 free-energy barriers to a first reaction on metals were 26% off, mostly too low, which misses (rev-vdW-DF2 was 26% off, mostly too low, and misses). The 14 free-energy barriers to a layer's decomposition on metals were 51% off, mostly too high, which misses, and is no better than guessing one value for all (rev-vdW-DF2 was 50% off, and misses). The worst was four times too high, in a perfect layer that left its fragments no free site, and 3 more layers gave no value. The 10 chances that a precursor reacts at a collision were 4.2 decades off, too high in 8, which misses, and is no better than guessing one value for all (rev-vdW-DF2 was 4.0 decades off, too high in 8, and misses). About half of those references are our estimates from the dose that saturates a face, whereas the calculation is for its best site. The 12 chances that H₂ or CH₄ reacts at a collision with a metal were 1.6 decades off, too high in 12, which passes (rev-vdW-DF2 was 1.0 decades off, too high in 10, and passes). The 43 full layers' densities were 27% off, which misses. On metals the outcome was right for 42 of 43 molecules that react on heating, and 18 of 27 that leave whole, which misses. Another 5 of its slowest cases hadn't ended. No rate was checked for a precursor of Mo, Ru or Hf, on a native oxide, or for any precursor on a layer.", "The layer is one packing in a small periodic cell, on an ideal slab, and a missing molecule repeats in every cell. A real layer has a range of gaps, and boundaries and dirt, and can spread aside to make room. A co-reactant can also change it, as by hydrolysing a silane's remaining ligands. So these numbers don't say whether a real film grows. No barrier in a layer has been checked against a measurement.", "Forty cases on layers were searched again, from another seed and with twice the effort. In r²SCAN+rVV10, 76 bound states moved by 0.06 eV on average (5% of the binding), and three were lower by 0.2 to 0.9 eV. 126 reactions' tops moved by 0.15 eV (13% of their mean distance from the gas's level): 12 were lower by 0.2 to 1.3 eV, and 14 higher by 0.2 to 1.0. So the fastest rate at 250 °C moved over a hundredfold on 17 of 75 faces. Both searches share their potentials and their rules for sites, and can miss the same path.", "Outside the rates, energies are electronic ones, extrapolated to no smearing, with no zero-point, thermal or entropy terms and no spin–orbit coupling. They hold for this slab and coverage, and the slab's size wasn't varied for this case.", "These are calculated steps on ideal slabs, and no forecast of whether or where a film grows, even where the methods agree. A rule that we built on such steps called 22 of 50 published cases of selective deposition rightly (44%), where always saying “no selectivity” gets 25."], "on_the_full_layer": {"the_layer_alone": {"room_above_the_roomiest_site_Å": 2.6, "work_function_eV": 3.48, "dipole_e_Å": 1.42}, "binding": {"value": {"quantity": "adsorption energy of the whole precursor, which is negative where it binds", "eV": {"r²SCAN+rVV10": -0.83, "optB88-vdW": -0.95, "rev-vdW-DF2": -0.7}, "agreement": "The slab's 3 methods with dispersion agree on the sign, and span 0.25 eV, or 30% of r²SCAN+rVV10's value."}, "held_by": "no bond or hydrogen bond, going by distances", "shortest_distances_Å": {"its H to an inhibitor's H": 2.04}, "height_of_its_Hf_above_the_undisturbed_layer's_highest_heavy_atom_Å": 4.3, "bader_charge_of_the_bound_molecule_e": 0.01}, "reactions": [{"sort": "scission of one of its C–H bonds", "equation": "HfCp(NMe₂)₃ → C₁₁H₂₂HfN₃* + H*, by C–H scission", "outcome": "DFT converged a saddle, which in the learned potential leads from the whole precursor to the products.", "doubts": ["Some of these results are doubtful; see the notes after them."], "values": [{"quantity": "energy of the saddle, from the layer and the gas apart", "eV": {"r²SCAN+rVV10": 1.01, "optB88-vdW": 0.57, "rev-vdW-DF2": 1.07}, "agreement": "The slab's 3 methods with dispersion agree on the sign, and span 0.50 eV, or 50% of r²SCAN+rVV10's value."}, {"quantity": "barrier, from the bound precursor to the saddle", "eV": {"r²SCAN+rVV10": 1.83, "optB88-vdW": 1.52, "rev-vdW-DF2": 1.77}, "agreement": "The slab's 3 methods with dispersion span 0.31 eV, or 17% of r²SCAN+rVV10's value."}, {"quantity": "that top less the same reaction's on the clean face, each from its own reactants apart, in its own cell and at its own best site, which needn't be the same one", "eV": {"r²SCAN+rVV10": 4.06, "optB88-vdW": 2.74, "rev-vdW-DF2": 3.41}, "agreement": "The slab's 3 methods with dispersion agree on the sign, and span 1.32 eV, or 33% of r²SCAN+rVV10's value."}, {"quantity": "reaction energy with all the products on the surface, from the layer and the gas apart", "eV": {"r²SCAN+rVV10": 0.11, "optB88-vdW": -0.05, "rev-vdW-DF2": 0.36}, "agreement": "The slab's 3 methods with dispersion disagree on the sign, and span 0.41 eV, or 373% of r²SCAN+rVV10's value."}], "states": [{"state": "the reaction's top", "energy_eV": 1.01, "lengths_Å": {"C169–H174": 1.63, "H174–Ru76": 1.74, "C169–Ru76": 2.57}, "height_of_its_Hf_above_the_undisturbed_layer's_highest_heavy_atom_Å": 3.0, "bonded_neighbours_Å": {"Ru76": "H174 1.74, 9 Ru at 2.59 to 2.75", "C169": "H172 1.09, H173 1.10, N170 1.40", "H174": "Ru76 1.74, Ru81 1.99"}, "bader_charges_e": {"Ru76": 0.06, "C169": 0.31, "H174": -0.13}, "work_function_eV": 3.14, "dipole_e_Å": 1.74}, {"state": "the products on the surface", "energy_eV": 0.11, "lengths_Å": {"C169–H174": 2.92, "H174–Ru76": 1.86, "C169–Ru76": 2.19}, "height_of_its_Hf_above_the_undisturbed_layer's_highest_heavy_atom_Å": 2.8, "bonded_neighbours_Å": {"Ru76": "H174 1.86, C169 2.19, 9 Ru at 2.60 to 2.75", "C169": "H172 1.10, H173 1.19, N170 1.42, Ru76 2.19, Ru80 2.37", "H174": "Ru76 1.86, Ru81 1.89, Ru77 1.93"}, "bader_charges_e": {"Ru76": 0.17, "C169": 0.17, "H174": -0.29}, "work_function_eV": 3.1, "dipole_e_Å": 1.77}], "positions_Å": {"the reaction's top": "Ru76 12.18 0.80 12.36; Ru81 10.81 3.14 12.31; Hf149 11.22 0.71 17.55; C150 9.11 -0.73 17.64; C151 8.72 0.49 17.04; C152 8.89 1.52 18.00; C153 9.36 0.93 19.20; C154 9.50 -0.46 18.97; H155 9.11 -1.69 17.15; H156 8.38 0.62 16.02; H157 8.67 2.57 17.85; H158 9.59 1.45 20.12; H159 9.86 -1.18 19.69; C160 12.02 -2.42 17.80; N161 12.29 -1.02 17.55; C162 13.72 -0.82 17.39; H163 12.46 -2.75 18.75; H164 12.45 -3.05 17.01; H165 10.95 -2.63 17.83; H166 13.97 0.23 17.25; H167 14.10 -1.37 16.51; H168 14.28 -1.19 18.26; C169 12.57 1.36 14.84; N170 11.54 1.70 15.73; C171 11.08 3.05 15.56; H172 12.88 0.32 14.90; H173 13.43 2.03 14.84; H174 12.04 2.11 13.49; H175 10.60 3.16 14.55; H176 11.90 3.78 15.58; H177 10.33 3.32 16.31; C178 12.76 3.23 18.67; N179 12.40 1.83 18.78; C180 12.80 1.28 20.06; H181 13.85 3.36 18.76; H182 12.29 3.83 19.46; H183 12.46 3.64 17.71; H184 12.32 1.80 20.90; H185 12.55 0.22 20.13; H186 13.89 1.38 20.21"}, "notes_on_the_results": {"doubts": ["The search moved inhibitors by up to 4.3 Å across the face, and the energies include that. No barrier to those moves was calculated, so the layer may block more than this shows.", "In the products on the surface, 1 of the layer's groups had risen over 1.5 Å from the face. Its energy includes that, but no barrier to it was calculated."]}}, {"sort": "scission of its Hf–NMe₂ bond", "equation": "HfCp(NMe₂)₃ → Hf(C₅H₅)(NMe₂)₂* + NMe₂*"}], "not_searched": ["No attack on the inhibitor was searched, since none of the usual sorts suits it and this precursor."], "rates": {"celsius": [150, 250, 350], "gas_pressure_Pa": 10, "log10_collisions_with_a_site_per_second": [4.1, 4.1, 4.0], "the_whole_molecule": {"vibrations": "estimated", "entropy_of_adsorption_J_per_mol_K_at_250_C_and_1_bar": -215, "desorption": {"log10_prefactor_per_second_at_250_C": 19.1, "arrhenius_activation_energy_eV_at_250_C": {"r²SCAN+rVV10": 0.71, "optB88-vdW": 0.84}, "log10_rate_constant_per_second": {"r²SCAN+rVV10": [10.6, 12.2, "at once"], "rev-vdW-DF2": [12.1, "at once", "at once"], "optB88-vdW": [9.1, 11.0, 12.3], "spread": [3.0, null, null]}}, "log10_share_of_sites_taken_if_it_did_not_react": {"r²SCAN+rVV10": [-6.5, -8.2, -9.3], "rev-vdW-DF2": [-8.0, -9.4, -10.3], "optB88-vdW": [-5.0, -7.0, -8.3], "spread": [3.0, 2.4, 2.0]}}, "reactions": [{"equation": "HfCp(NMe₂)₃ → C₁₁H₂₂HfN₃* + H*, by C–H scission", "note": "By r²SCAN+rVV10 at 150 °C its H could return within a second, so its rate holds only if that H is carried off.", "vibrations": "estimated", "over_its_transition_state_from_the_bound_molecule": {"log10_prefactor_per_second_at_250_C": 11.9, "arrhenius_activation_energy_eV_at_250_C": {"r²SCAN+rVV10": 1.64, "rev-vdW-DF2": 1.58, "optB88-vdW": 1.33}, "log10_rate_constant_per_second": {"r²SCAN+rVV10": [-7.6, -3.9, -1.3], "rev-vdW-DF2": [-6.9, -3.3, -0.8], "optB88-vdW": [-3.9, -0.9, 1.2], "spread": [3.7, 3.0, 2.5]}}, "log10_reverse_rate_constant_per_second": {"r²SCAN+rVV10": [2.3, 4.4, 5.9], "rev-vdW-DF2": [4.5, 6.2, 7.4], "optB88-vdW": [5.6, 7.1, 8.1], "spread": [3.3, 2.7, 2.2]}, "log10_chance_that_a_colliding_molecule_reacts_before_it_leaves": {"r²SCAN+rVV10": [-18.2, -16.1, -14.7], "rev-vdW-DF2": [-19.0, -16.8, -15.2], "optB88-vdW": [-13.0, -11.9, -11.1], "spread": [6.0, 4.9, 4.1]}, "log10_rate_per_site_per_second_if_it_were_the_only_reaction": {"r²SCAN+rVV10": [-14.1, -12.1, -10.6], "rev-vdW-DF2": [-14.9, -12.7, -11.2], "optB88-vdW": [-8.9, -7.8, -7.1], "spread": [6.0, 4.9, 4.1]}}, {"equation": "HfCp(NMe₂)₃ → Hf(C₅H₅)(NMe₂)₂* + NMe₂*"}]}}, "on_the_layer_with_one_molecule_missing": {"the_layer_alone": {"room_above_the_roomiest_site_Å": 3.2, "work_function_eV": 3.46, "dipole_e_Å": 1.46}, "binding": {"value": {"quantity": "adsorption energy of the whole precursor, which is negative where it binds", "eV": {"r²SCAN+rVV10": -1.54, "optB88-vdW": -1.42, "rev-vdW-DF2": -1.34}, "agreement": "The slab's 3 methods with dispersion agree on the sign, and span 0.20 eV, or 13% of r²SCAN+rVV10's value."}, "held_by": "bonding of its C to the face's Ru", "shortest_distances_Å": {"its C to the face's Ru": 2.16}, "height_of_its_Hf_above_the_undisturbed_layer's_highest_heavy_atom_Å": 2.1, "bader_charge_of_the_bound_molecule_e": -0.38}, "reactions": [{"sort": "scission of one of its C–H bonds", "equation": "HfCp(NMe₂)₃ → C₁₁H₂₂HfN₃* + H*, by C–H scission", "outcome": "DFT converged a saddle.", "doubts": ["Some of these results are doubtful; see the notes after them."], "values": [{"quantity": "energy of the saddle, from the layer and the gas apart", "eV": {"r²SCAN+rVV10": -0.84, "optB88-vdW": -0.66, "rev-vdW-DF2": -0.57}, "agreement": "The slab's 3 methods with dispersion agree on the sign, and span 0.27 eV, or 32% of r²SCAN+rVV10's value."}, {"quantity": "barrier, from the bound precursor to the saddle", "eV": {"r²SCAN+rVV10": 0.7, "optB88-vdW": 0.76, "rev-vdW-DF2": 0.77}, "agreement": "The slab's 3 methods with dispersion span 0.07 eV, or 10% of r²SCAN+rVV10's value."}, {"quantity": "that top less the same reaction's on the clean face, each from its own reactants apart, in its own cell and at its own best site, which needn't be the same one", "eV": {"r²SCAN+rVV10": 2.21, "optB88-vdW": 1.51, "rev-vdW-DF2": 1.77}, "agreement": "The slab's 3 methods with dispersion agree on the sign, and span 0.70 eV, or 32% of r²SCAN+rVV10's value."}, {"quantity": "reaction energy with all the products on the surface, from the layer and the gas apart", "eV": {"r²SCAN+rVV10": -1.69, "optB88-vdW": -1.45, "rev-vdW-DF2": -1.34}, "agreement": "The slab's 3 methods with dispersion agree on the sign, and span 0.35 eV, or 21% of r²SCAN+rVV10's value."}], "states": [{"state": "the reaction's top", "energy_eV": -0.84, "lengths_Å": {"C138–H143": 1.5, "H143–Ru87": 1.67, "C138–Ru87": 2.08}, "height_of_its_Hf_above_the_undisturbed_layer's_highest_heavy_atom_Å": 2.3, "bonded_neighbours_Å": {"Ru87": "H143 1.67, C138 2.08, 9 Ru at 2.67 to 2.74", "C138": "C139 1.46, C142 1.48, Ru87 2.08, Ru83 2.42, Ru82 2.46, Hf137 2.69", "H143": "Ru87 1.67"}, "bader_charges_e": {"Ru87": 0.07, "C138": -0.31, "H143": -0.06}, "work_function_eV": 3.14, "dipole_e_Å": 1.73}, {"state": "the products on the surface", "energy_eV": -1.69, "lengths_Å": {"C138–H143": 2.6, "H143–Ru87": 1.84, "C138–Ru87": 2.08}, "height_of_its_Hf_above_the_undisturbed_layer's_highest_heavy_atom_Å": 2.2, "bonded_neighbours_Å": {"Ru87": "H143 1.84, C138 2.08, 9 Ru at 2.66 to 2.74", "C138": "C142 1.46, C139 1.47, Ru87 2.08, Ru83 2.43, Ru82 2.50, Hf137 2.61", "H143": "Ru87 1.84, Ru91 1.85, Ru86 1.93"}, "bader_charges_e": {"Ru87": 0.19, "C138": -0.39, "H143": -0.27}, "work_function_eV": 3.28, "dipole_e_Å": 1.6}], "positions_Å": {"the reaction's top": "Ru82 8.10 3.11 12.34; Ru83 5.39 3.09 12.33; Ru87 6.73 5.47 12.48; Hf137 6.53 4.36 16.75; C138 6.69 4.15 14.07; C139 7.90 3.55 14.64; C140 7.53 2.41 15.43; C141 6.14 2.29 15.43; C142 5.58 3.36 14.65; H143 6.62 5.64 14.13; H144 8.84 4.06 14.70; H145 8.23 1.76 15.93; H146 5.58 1.54 15.95; H147 4.54 3.65 14.64; C148 8.66 5.64 18.63; N149 8.06 5.58 17.31; C150 8.63 6.60 16.46; H151 9.75 5.49 18.57; H152 8.49 6.61 19.10; H153 8.25 4.86 19.28; H154 8.39 7.61 16.81; H155 9.73 6.52 16.44; H156 8.28 6.51 15.42; C157 5.69 3.76 19.60; N158 6.31 3.20 18.41; C159 6.70 1.83 18.68; H160 5.40 4.80 19.45; H161 4.79 3.19 19.89; H162 6.38 3.72 20.46; H163 7.42 1.77 19.50; H164 5.83 1.22 18.97; H165 7.15 1.36 17.81; C166 3.58 4.99 17.06; N167 4.91 5.56 17.06; C168 4.90 6.91 17.60; H169 2.88 5.56 16.42; H170 3.58 3.95 16.72; H171 3.15 5.00 18.08; H172 5.90 7.34 17.58; H173 4.54 6.91 18.64; H174 4.24 7.57 17.02"}, "notes_on_the_results": {"doubts": ["Its saddle wasn't followed down to the reactants and the products.", "The search moved inhibitors by up to 1.7 Å across the face, and the energies include that. No barrier to those moves was calculated, so the layer may block more than this shows."]}}], "not_searched": ["No further reaction was searched, since in the learned potential the precursor reacts freely with the face itself."], "rates": {"celsius": [150, 250, 350], "gas_pressure_Pa": 10, "log10_collisions_with_a_site_per_second": [4.1, 4.1, 4.0], "the_whole_molecule": {"vibrations": "estimated", "entropy_of_adsorption_J_per_mol_K_at_250_C_and_1_bar": -238, "desorption": {"log10_prefactor_per_second_at_250_C": 20.3, "arrhenius_activation_energy_eV_at_250_C": {"r²SCAN+rVV10": 1.57, "rev-vdW-DF2": 1.37, "optB88-vdW": 1.46}, "log10_rate_constant_per_second": {"r²SCAN+rVV10": [1.5, 5.1, 7.5], "rev-vdW-DF2": [3.9, 7.1, 9.2], "optB88-vdW": [2.9, 6.3, 8.5], "spread": [2.4, 2.0, 1.7]}}, "log10_share_of_sites_taken_if_it_did_not_react": {"r²SCAN+rVV10": [0.0, -1.1, -3.5], "rev-vdW-DF2": [-0.2, -3.0, -5.1], "optB88-vdW": [0.0, -2.2, -4.5], "spread": [0.2, 1.9, 1.6]}}, "reactions": [{"equation": "HfCp(NMe₂)₃ → C₁₁H₂₂HfN₃* + H*, by C–H scission", "note": "By r²SCAN+rVV10 at 150 °C its H could return within a second, so its rate holds only if that H is carried off.", "vibrations": "estimated", "over_its_transition_state_from_the_bound_molecule": {"log10_prefactor_per_second_at_250_C": 13.3, "arrhenius_activation_energy_eV_at_250_C": {"r²SCAN+rVV10": 0.65, "rev-vdW-DF2": 0.73, "optB88-vdW": 0.72}, "log10_rate_constant_per_second": {"r²SCAN+rVV10": [5.5, 7.0, 8.0], "rev-vdW-DF2": [4.6, 6.3, 7.4], "optB88-vdW": [4.8, 6.4, 7.5], "spread": [0.9, 0.7, 0.6]}}, "log10_reverse_rate_constant_per_second": {"r²SCAN+rVV10": [2.7, 4.7, 6.1], "rev-vdW-DF2": [3.7, 5.5, 6.8], "optB88-vdW": [3.5, 5.4, 6.7], "spread": [1.0, 0.8, 0.7]}, "log10_chance_that_a_colliding_molecule_reacts_before_it_leaves": {"r²SCAN+rVV10": [0.0, 0.0, -0.1], "rev-vdW-DF2": [-0.1, -0.9, -1.8], "optB88-vdW": [0.0, -0.2, -1.0], "spread": [0.1, 0.9, 1.7]}, "log10_rate_per_site_per_second": {"r²SCAN+rVV10": [4.1, 4.1, 3.9], "rev-vdW-DF2": [3.9, 3.2, 2.3], "optB88-vdW": [4.0, 3.8, 3.0], "spread": [0.2, 0.9, 1.6]}}]}}, "run_times": ["annealing of the layer with the learned potential PET-MAD and D3(BJ), 2 runs (136 to 148 atoms): 317 to 379 s each on 16 vCPUs (AMD EPYC).", "search for the precursor's poses on the layer with the learned potential PET-MAD and D3(BJ), 2 runs (174 to 186 atoms): 780 to 812 s each on 16 vCPUs (AMD EPYC).", "search for the precursor's reaction in the layer with the learned potential PET-MAD and D3(BJ), 3 runs (174 to 186 atoms): 1,791 to 3,494 s each on 16 vCPUs (AMD EPYC, Intel Xeon).", "r²SCAN+rVV10 relaxation of a molecule in the DFT code, with the learned potential PET-MAD choosing the steps (38 atoms): 99 s on 16 vCPUs (AMD EPYC).", "r²SCAN+rVV10 single point of a molecule in the DFT code, with a search for lower electronic states (38 atoms): 65 s on 16 vCPUs (AMD EPYC).", "r²SCAN+rVV10 relaxation, with the learned potential PET-MAD choosing the steps, 16 runs (136 to 186 atoms): 73 to 2,455 s each on 16 vCPUs (AMD EPYC, Intel Xeon).", "anneals by molecular dynamics, and relaxations with a learned potential, and not DFT, 8 runs (174 to 186 atoms): 73 to 169 s each on one shared H100.", "r²SCAN+rVV10 single point, with a search for lower electronic states, 10 runs (136 to 186 atoms): 1,655 to 7,287 s each on 16 vCPUs (AMD EPYC, Intel Xeon).", "r²SCAN+rVV10 search for a saddle in the DFT code, with the learned potential PET-MAD choosing the steps, 6 runs (174 to 186 atoms): 351 to 1,901 s each on 16 vCPUs (AMD EPYC, Intel Xeon).", "rev-vdW-DF2 single point, with a search for lower electronic states, 10 runs (136 to 186 atoms): 759 to 2,791 s each on 16 vCPUs (AMD EPYC, Intel Xeon).", "optB88-vdW single point, with a search for lower electronic states, 10 runs (136 to 186 atoms): 634 to 3,329 s each on 16 vCPUs (AMD EPYC, Intel Xeon).", "rev-vdW-DF2 single point of a molecule in the DFT code, with a search for lower electronic states (38 atoms): 35 s on 16 vCPUs (AMD EPYC).", "optB88-vdW single point of a molecule in the DFT code, with a search for lower electronic states (38 atoms): 25 s on 16 vCPUs (AMD EPYC)."]}